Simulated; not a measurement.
{"formula": "Na2BaMnCl8", "space_group": "P2/m", "property": "band gap", "method": {"name": "HSE06, without phonons or spin–orbit coupling", "program": "dft", "known_error": "In our tests on 44 magnetic insulators of 3d metals, HSE06 missed the measured gap, mostly an edge of absorption, by 0.7 eV on average, and was usually too wide."}, "notes": ["Whether the gap is direct is judged in the zone of the magnetic cell, which is twice as large as the crystal's primitive cell and folds its bands.", "The remaining notes are on the crystal's structure and ground state.", "r²SCAN+U+rVV10 can choose the wrong magnetic order, or give one to a crystal that really has none."], "caution": "The crystal's structure or ground state is in some doubt; see the notes after the results.", "values": {"band_gap_eV": 1.64, "gap_type": "direct", "least_direct_gap_eV": 1.64, "sizes_of_the_largest_moments_within_atomic_spheres_μB": {"Mn": 3.19}}, "structure": {"cell": {"a": 5.649, "b": 8.613, "c": 6.686, "beta": 113.01}, "sites": [["Na", "2i", 0, 0.2535, 0], ["Ba", "1c", 0, 0, 0.5], ["Mn", "1f", 0, 0.5, 0.5], ["Cl", "2m", 0.3086, 0, 0.2047], ["Cl", "2n", 0.2242, 0.5, 0.2833], ["Cl", "4o", 0.2615, 0.3096, 0.7208]], "relaxed_in": "r²SCAN+U+rVV10 (U = 1.7 eV on Mn)", "starting_structure": "a calculated one from the Alexandria database"}, "ground_state": {"method": "r²SCAN+U+rVV10", "program": "dft", "energy_above_hull_meV_per_atom": 82, "band_gap_eV": 0.85, "magnetic_order": "antiferromagnetic", "kind_of_order_is_decided_in_this_method": false}, "notes_on_the_results": {"notes": ["The remaining notes are on the crystal's structure and ground state.", "The crystal's strongest bonds, judged by their lengths, formed layers before its relaxation, and now form a three-dimensional network.", "The magnetic order is undecided, since the lowest states are too close to rank with confidence.", "The gap depends on the order: in r²SCAN+U+rVV10 and on the same k-points, another state, with a net moment of 3.0 μB per formula unit, has a gap that is 0.13 eV narrower."]}, "run_times": {"this_property": ["HSE06 single point with band energies (24 atoms, 18 k-points, bands at 9 k-points, spin-polarised): 64 s on 32 vCPUs (Intel Xeon)."]}}